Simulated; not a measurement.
{"formula": "ZrCu4Zn", "space_group": "F-43m", "property": "phonon-limited electrical resistivity", "method": {"name": "Harmonic phonons and their coupling to the electrons by linear response in r²SCAN, without spin–orbit coupling, and then the Boltzmann equation, whose result our own script scales to the converged plasma energy", "program": "dft", "known_error": "In our tests it gave 0.35 to 1.6 times the measured resistivities of 37 compounds, and typically 0.85 times."}, "notes": ["The mesh of phonons stands for a supercell 12 Å wide. The electrons' smearing of 0.4 eV, with which the phonons were calculated, can hide a weak charge-density wave. For the sums over the Fermi surface, the phonons and their coupling were interpolated onto a much denser mesh.", "The wire is a square one along an edge of the cubic cell, whose walls scatter every electron diffusely. Wires in other directions may differ: in our two tests on cubic metals, they gave up to 7% more in NiAl, and about twice as much in ReO₃.", "In our tests on 20 superconductors, λ in r²SCAN was typically 1.5 times the value inferred from experiment."], "caution": "Some of these results are doubtful; see the notes after them.", "structure": {"cell": {"a": 6.878}, "sites": [["Zr", "4a", 0, 0, 0], ["Cu", "16e", 0.6245, 0.6245, 0.6245], ["Zn", "4c", 0.25, 0.25, 0.25]], "relaxed_in": "r²SCAN", "starting_structure": "a calculated one from the Alexandria database"}, "values": {"resistivity_300K_microohm_cm": 46, "resistivity_rise_300K_percent_per_K": 0.36, "resistivity_77K_microohm_cm": 7.5, "resistivity_of_8nm_wire_along_best_of_three_axes_300K_microohm_cm": 98, "current_weighted_mean_free_path_300K_nm": 13, "drude_lifetime_300K_fs": 36, "electronic_thermal_conductivity_by_wiedemann_franz_300K_W_per_m_K": 16, "plasma_energy_eV": 1.7, "root_mean_square_fermi_speed_1e6_m_per_s": 0.3, "states_of_both_spins_at_fermi_level_per_eV_per_atom": 0.17, "electron_phonon_coupling_lambda": 0.12, "transport_electron_phonon_coupling": 0.12, "phonon_energy_below_which_half_of_the_transport_coupling_lies_meV": 16, "phonon_energy_below_which_half_of_the_resistivity_at_77K_lies_meV": 14}, "ground_state": {"method": "r²SCAN", "program": "dft", "energy_above_hull_meV_per_atom": 0, "magnetic_order": "none"}, "notes_on_the_results": {"notes": ["The ground state is a semimetal, whose bands overlap by under 0.5 eV, so the values depend strongly on where the functional puts the bands' edges. Two such crystals that we compared with measurements got only about a third of their measured resistivities.", "In μΩ cm, the resistivity is 1207 times the transport coupling, λ_tr, over the square of the plasma energy in eV, times 0.96 for how fully 300 K excites the phonons, and times 0.95 for the rest: the current favours the states that scatter least, and the bands change within kT of the Fermi level. The rise with temperature and the value at 77 K are by Ziman's formula, which at 77 K lay 10 to 80% above the full Boltzmann equation in our tests.", "The mean free path isn't scaled to the converged plasma energy, and its convergence with the mesh for the Fermi surface wasn't checked. With an eighth of the points on the mesh for the Fermi surface, the resistivity comes out within 1%, and the wire's differs by under 1%. The full mesh's density of states is within 3% of the converged one. The phonons' own mesh wasn't refined. At q = (0.5, 0.5, 0.5) in the reciprocal axes of the cell that is given, where a distortion would double the primitive cell, the phonons are merely interpolated, so an instability there could be missed."]}, "run_times": {"this_property": ["r²SCAN single point, 2 runs (6 atoms): 6 s (5×5×5 k-mesh) and 13 s (10×10×10 k-mesh) on 4 vCPUs (Intel Xeon).", "r²SCAN relaxation (6 atoms, 8×8×8 k-mesh, 2 steps): 11 s on 4 vCPUs (Intel Xeon).", "r²SCAN DFPT electron–phonon coupling with its ground state, Boltzmann resistivity and Eliashberg equations (6 atoms, 432 k-points, 16-point q-mesh, 8,192-point fine k- and q-mesh): 17 min on 16 vCPUs (Intel Xeon).", "Together these used 4.6 vCPU-hours."]}}